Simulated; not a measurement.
{"formula": "ScTaFeRu", "space_group": "F-43m", "property": "optical response and colour of a metal", "method": {"name": "r²SCAN", "program": "dft", "known_error": "In our tests on 21 metals, its reflectance near 633 nm missed the measured one by 4 percentage points in the median, but by 19 to 28 in copper, TiN and AuAl₂, and in an earlier test by 38 in VN."}, "notes": ["The spectrum is that of independent particles, without local fields or spin–orbit coupling. The free electrons' damping isn't calculated, but taken as 0.1 eV. The transitions between bands are smeared by 0.1 eV, and their lifetimes, which would smooth peaks and dips, are left out.", "A reflectance is a flat surface's at normal incidence, and the colour is that of its mirror reflection in daylight. They and ε are means over polarisations. The film is free-standing and has that mean ε, and the sunlight is AM1.5G. The sphere is far smaller than the wavelength, and a value for a range is a mean over photon energy. The dip is the lowest clear local minimum from 390 to 750 nm, and its place is only rough.", "These are the figures of the magnetic order that is given, and can change much with that order. The plasma energy and colour can be far off if the moments are false. Its magnetic order, with its orbitals, has less symmetry than the structure, and so adds to any difference between polarisations. Domains, or warmth, would average that part out.", "The lowest plasmon is taken as the first energy at which ε₁ rises through zero with an ε₂ under 2, or under 5 if that zero is sharp. The strongest peak of energy loss can lie far higher. Over 8 eV ε₁ often grazes zero, so the plasmon can be many eV wide, and another zero could have counted. Its energy hasn't been tested against measurement.", "The remaining notes are on the crystal's structure and ground state.", "r²SCAN puts the magnetic metals Cr, Fe and Co too low in energy beside many of their compounds, so one that has been made can seem unstable, most of all where that element is among its competing phases.", "r²SCAN can give a metal moments that are too large, or that the real one lacks, and can choose the wrong order."], "structure": {"cell": {"a": 6.237}, "sites": [["Sc", "4a", 0, 0, 0], ["Ta", "4b", 0.5, 0.5, 0.5], ["Fe", "4c", 0.25, 0.25, 0.25], ["Ru", "4d", 0.75, 0.75, 0.75]], "relaxed_in": "r²SCAN", "starting_structure": "a calculated one from the Alexandria database"}, "values": {"unscreened_plasma_energy_of_free_electrons_eV": 2.22, "lowest_plasmon_eV": 13.18, "interband_onset_eV": null, "reflectance_percent": {"450 nm": 53, "550 nm": 53, "633 nm": 51, "650 nm": 51}, "permittivity_at_633_nm": {"ε1": 13, "ε2": 23}, "dip_in_reflectance": {"wavelength_nm": 710, "reflectance_percent": 50}, "interband_ε2": {"0.5 eV": 77, "0.75 eV": 47, "1 eV": 34, "1.25 eV": 28, "1.5 eV": 25, "2 eV": 23, "3 eV": 25, "5 eV": 13}, "colour_CIELAB": {"L*": 78, "a*": -2, "b*": -1, "C*": 2}, "sunlight_absorbed_by_an_opaque_piece_percent": 45, "daylight_through_a_10_nm_film_percent": 17, "absorption_of_a_small_sphere_in_water_um2_per_um3": {"400 to 700 nm": 8.3, "700 to 1350 nm": 4.4}, "mean_interband_ε2_from_800_to_2500_nm": 39}, "ground_state": {"method": "r²SCAN", "program": "dft", "energy_above_hull_meV_per_atom": 89, "magnetic_order": "antiferromagnetic"}, "notes_on_the_results": {"notes": ["The mean ε₁ first rises through zero at 0.25 eV, but with an ε₂ of 137 that is too damped to count as a plasmon. The lowest zero that is sharp, or has little loss, is the plasmon at 13.18 eV.", "Up to 8 eV, the mean ε₂ of the transitions between bands has a local peak of 16 at 5.4 eV. It is already over 1 at 0.3 eV, the lowest energy that is looked at, so no onset is given. A clear window, in which it stays under 1 just above the plasmon, is looked for only where the plasmon lies under 5 eV.", "At 633 nm, depending on the polarisation, the reflectance runs from 50 to 53%, a contrast of 3 points.", "The absorption of a small sphere of it in water has no strong, clear peak between 0.5 and 5 eV, but rises to 42 μm² per μm³ by 5 eV. The sphere's plasmon needs ε₁ near −3.5 and a small ε₂.", "From 0.62 eV to 0.80 eV, ε₁ is negative for one polarisation and positive for another. But to count as hyperbolic it has to be larger in size than ε₂ in both, and no such range is 0.05 eV wide. Within that stretch it comes nearest at 0.72 eV, where ε is −4.0 + 53i along a and 4.4 + 49i along c."]}, "run_times": {"this_property": ["r²SCAN single point with independent-particle optics (8 atoms, 720 k-points, 180-point k-mesh for the optics, 135 bands, k·p interpolation between the k-points, spin-polarised): 5.2 min on 4 vCPUs (Intel Xeon)."]}}